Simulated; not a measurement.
{"step": "Ta(CH3C(CH2)CH3)Br4* → TaBr4* + CH3C(CH2)CH3*", "face": "Al₃Ta(110)", "about": "Part of a network of reactions for the thermal atomic layer deposition of Al3Ta on itself. The slab was cut from the crystal at rev-vdW-DF2's lattice (a = 3.846, c = 8.550 Å), and is 8.1 Å thick, with its lowest 57% of atoms held and Al outermost. In rev-vdW-DF2 it had the lowest surface energy of 23 endings of 9 low-index faces that aren't polar, each in its smallest cell, at chemical potentials midway between those of the film's equilibria with its two neighbouring solids. In rev-vdW-DF2's tests of this slab with Cl, CO and an adatom, a finer k-mesh than the energies' moved an energy of adsorption by up to 0.01 eV (0.7%), a wider cell (where the site was the same) by 0.01 eV (0.6%), and more held layers by 0.04 eV (2.3%), where the percentages are of those energies' mean size.", "method": "Plane-wave PAW DFT in our DFT code. rev-vdW-DF2 made the structures and vibrations, from starts that learned potentials proposed, and r²SCAN+rVV10, optB88-vdW and RPBE are single points on those structures. optB88-vdW is close kin to rev-vdW-DF2, so their agreement shows little, and RPBE has no dispersion, so it binds large fragments too weakly. A star marks what is adsorbed. Each fragment is alone in its cell on a clean face, where a film that grows is crowded and rough. Energies are electronic, with no zero-point energy unless they say so. The slab is Al66Ta18, with its lowest 48 atoms held, in a cell of 1.40 nm² by 27.5 Å, with a dipole correction. Its k-mesh is 2×2 shifted for structures and 3×3 for energies, which are extrapolated from a Gaussian smearing of 0.2 eV. Each energy had a search for lower electronic states. rev-vdW-DF2's also tested for a magnet, and the other methods have spin only where it found one. Wavenumbers are with the slab held still, so by the reduced mass the stretch of a bond to one of its atoms is too low, by up to about half where that atom is much the lighter. Reactants and products are each at their lowest found, and apart, from runs that aren't among those timed here. Atoms count as bonded within 1.22 times the sum of their covalent radii plus 0.1 Å, and hollows of different stacking aren't told apart.", "search": "The learned potential PET-MAD began 32 scans, and refined the lowest, which it also tried at 24 other places. Another learned potential climbed from 32 copies of the lowest tops. DFT tried 3 of the lowest paths, and a lower one may exist. Moves between sites and conformers are taken to be faster than the step. One calculator jumped between all these structures, which is the likely cause of any warning on its trajectory's energy.", "known_errors": ["Against 15 barriers of small molecules on Ru, Rh, Ir and NiAl, derived from measurements (three are those of functionals that match molecular beams, one of them RPBE), the mean absolute error was 0.41 eV (46% of the mean size) in rev-vdW-DF2, 0.50 (55%) in r²SCAN+rVV10, 0.35 (39%) in optB88-vdW and 0.16 (18%) in RPBE. On average rev-vdW-DF2 put the 7 from the gas 0.56 eV (77%) too low, the 5 splittings on the surface 0.29 eV (31%) too low and the 3 recombinations 0.28 eV (22%) too high. In rev-vdW-DF2, 29 differences between them of over 0.2 eV (0.87 on average) were 58% off, and 86% had the right sign. So rev-vdW-DF2 missed our pass mark (0.2 eV and 25%, with differences under 50% off and 85% right in sign). RPBE met it. Trends between faces are barely tested. No measured case had a halogen, a precursor or a large ligand, or was on Mo or a silicide.", "In all 26 whole reactions that were checked against tabulated enthalpies (of metal halides, carbonyls and RuO₄), all four methods put the way from the gaseous precursor to the film too far uphill, by a mean 1.6 to 1.9 eV a molecule (47% to 57% of the mean size). Their spread doesn't show this error, and how it's shared among the steps is unknown.", "A random 162 steps were searched again on PET-MAD alone, about three times as hard and from another seed. In rev-vdW-DF2 its top was over 0.1 eV lower (about 14% of a typical barrier) in 24, and that much higher in 11. Only 10 of the lower ones were converged saddles that lead to the products, and those were at most 0.5 eV lower.", "As a test of the program alone, VASP made r²SCAN+rVV10 single points on the same structures for 1099 steps of smaller fragments without spin. Its barriers differed from our DFT code's by a mean 0.004 eV (0.6% of their mean size), and by at most 0.03."], "outcome": "The top is a saddle that was converged on DFT's forces, with a negative curvature along its mode. DFT relaxations from its two sides gave the structures before and after it. Those could stop at 0.05 eV/Å, so either may be a shelf and no true minimum.", "top_above_the_reactants_eV": {"rev-vdW-DF2": 0.4, "r²SCAN+rVV10": 0.55, "optB88-vdW": 0.38, "RPBE": 0.15, "range": "0.40 eV, 108% of their mean size (0.17 eV without RPBE)"}, "reaction_energy_eV": {"rev-vdW-DF2": -0.98, "r²SCAN+rVV10": -0.84, "optB88-vdW": -0.95, "RPBE": -1.32, "range": "0.48 eV, 47% of their mean size (0.14 eV without RPBE)", "signs": "agree"}, "rates": {"about": "By transition-state theory, at kT/h over the highest in free energy of the top and the two sides, with no tunnelling, diffusion or count of equivalent paths. Where two fragments meet, a constant is per site, and is to be multiplied by both coverages. The adsorbate's atoms vibrate harmonically on a rigid slab, with imaginary modes and those under 50 cm⁻¹ raised to that, which understates the entropy of what is loosely bound.", "°C": [200, 300, 400], "forward": {"rev-vdW-DF2_zero_point_change_to_the_top_eV": 0.06, "rev-vdW-DF2_prefactor_over_the_top_at_300_°C_per_s": "1.1e+13", "log10_rate_constant_per_s": {"rev-vdW-DF2": [8.2, 9.0, 9.7], "r²SCAN+rVV10": [6.6, 7.7, 8.5], "optB88-vdW": [8.4, 9.2, 9.8], "RPBE": [10.8, 11.2, 11.5], "range": [4.2, 3.5, 3.0], "range_without_RPBE": [1.8, 1.5, 1.3]}}, "backward": {"rev-vdW-DF2_zero_point_change_to_the_top_eV": 0.03, "rev-vdW-DF2_prefactor_over_the_top_at_300_°C_per_s": "2.0e+11", "log10_rate_constant_per_s": {"rev-vdW-DF2": [-3.6, -1.1, 0.7], "r²SCAN+rVV10": [-3.8, -1.2, 0.6], "optB88-vdW": [-3.1, -0.6, 1.1], "RPBE": [-4.6, -1.9, 0.1], "range": [1.5, 1.3, 1.0], "range_without_RPBE": [0.7, 0.6, 0.5]}}}, "in_rev-vdW-DF2": {"apart": {"Ta(CH3C(CH2)CH3)Br4*": "Ta to 4 Al and 1 Ta; Br to 1 Al (×3); C to 1 Al (×2)", "TaBr4*": "Ta to 4 Al and 1 Ta; Br to 1 Al (×4)", "CH3C(CH2)CH3*": "no bond to the slab"}, "along_the_path": {"before": {"eV_against_the_top_on_the_structures_mesh": -0.36, "parting_Ta1–C6_Å": 2.16, "bonded": "Br to 1 Al (×4)"}, "top": {"eV_against_the_top_on_the_structures_mesh": 0.0, "parting_Ta1–C6_Å": 2.41, "bonded": "Ta to 2 Al and 1 Ta; Br to 1 Al (×3); Br to 2 Al"}, "after": {"eV_against_the_top_on_the_structures_mesh": -1.05, "parting_Ta1–C6_Å": 4.07, "bonded": "Ta to 4 Al and 1 Ta; Br to 1 Al (×4)"}}, "at_the_top": {"bonds_to_the_slab_Å": {"Ta1–Al(s)": [2.85, 3.33], "Ta1–Ta(s)": [3.54], "Br2–Al(s)": [2.5], "Br3–Al(s)": [2.58], "Br4–Al(s)": [2.56], "Br5–Al(s)": [2.62, 2.97]}, "own_bonds_Å": {"Ta1–Br2": 2.75, "Ta1–Br3": 2.62, "Ta1–Br4": 2.64, "Ta1–Br5": 2.71, "Ta1–C6": 2.41, "Ta1–C9": 2.69, "C6–C9": 1.4, "C9–C10": 1.51, "C9–C14": 1.51}, "bader_charge_e": -1.61, "bader_charges_e": {"Ta1": 1.28, "Br2": -0.7, "Br3": -0.66, "Br4": -0.68, "Br5": -0.68, "C6": -0.21, "C9": -0.1, "C10": 0.02, "C14": 0.02}, "work_function_eV": {"clean": 4.01, "with_it": 3.94}, "d_band_centre_of_the_bonded_atoms_when_clean_eV": 0.47, "moment_of_the_cell_μB": 0.43, "largest_move_of_a_slab_atom_Å": 0.11, "wavenumbers_cm-1": "76i 26 30 37 55 64 73 76 87 91 103 119 128 142 150 156 164 178 184 201 209 243 314 400 430 441 750 786 892 916 945 1000 1029 1041 1247 1350 1354 1365 1418 1429 1433 1445 1503 2913 2919 2975 2977 3026 3046 3050 3109", "structure_Å": "Ta1 0.00 0.00 2.23; Br2 -2.20 -1.64 2.39; Br3 -1.57 2.06 2.60; Br4 1.29 -2.28 2.55; Br5 2.46 1.13 2.42; C6 -0.56 -0.35 4.54; H7 -0.56 -1.43 4.69; H8 -1.54 0.12 4.66; C9 0.60 0.37 4.82; C10 0.56 1.83 5.22; H11 0.69 1.88 6.32; H12 -0.39 2.32 4.98; H13 1.38 2.41 4.78; C14 1.84 -0.34 5.30; H15 2.77 0.12 4.92; H16 1.86 -0.25 6.40; H17 1.84 -1.41 5.05; Ta(s) -0.58 -0.51 -1.23; Al(s) -1.98 1.61 0.09; Al(s) 0.77 1.63 0.02; Al(s) -1.99 -2.60 0.09; Al(s) 0.76 -2.61 0.06; Al(s) 3.50 1.62 0.07"}}, "run_times": ["a search for a fragment's poses with the learned potential PET-MAD (101 atoms): 689 s on 16 vCPUs (AMD EPYC).", "a search for a step's saddles with the learned potential PET-MAD (101 atoms): 2,230 s on 16 vCPUs (Intel Xeon).", "rev-vdW-DF2 search for a saddle and its ends in our DFT code, with the learned potential PET-MAD choosing the steps, 2 runs (101 atoms): 2,382 to 2,611 s each on 16 vCPUs (Intel Xeon).", "rev-vdW-DF2 relaxation of a slab in our DFT code (84 atoms): 35 s on 16 vCPUs (AMD EPYC).", "rev-vdW-DF2 single point on a slab in our DFT code, with a search for lower electronic states, 2 runs (84 atoms): 17 to 232 s each on 16 vCPUs (AMD EPYC).", "r²SCAN+rVV10 single point on a slab in our DFT code, with a search for lower electronic states (84 atoms): 101 s on 16 vCPUs (AMD EPYC).", "optB88-vdW single point on a slab in our DFT code, with a search for lower electronic states (84 atoms): 38 s on 16 vCPUs (AMD EPYC).", "RPBE single point on a slab in our DFT code, with a search for lower electronic states (84 atoms): 43 s on 16 vCPUs (AMD EPYC).", "searches for saddles and their ends with a learned potential, and not DFT (101 atoms): 11 s on one shared H100.", "rev-vdW-DF2 single point on a slab in our DFT code, with a search for lower electronic states (101 atoms): 166 s on 32 vCPUs (AMD EPYC).", "r²SCAN+rVV10 single point on a slab in our DFT code, with a search for lower electronic states (101 atoms): 210 s on 32 vCPUs (AMD EPYC).", "optB88-vdW single point on a slab in our DFT code, with a search for lower electronic states (101 atoms): 141 s on 32 vCPUs (AMD EPYC).", "RPBE single point on a slab in our DFT code, with a search for lower electronic states (101 atoms): 123 s on 32 vCPUs (AMD EPYC).", "rev-vdW-DF2 force constants of an adsorbate by finite differences in our DFT code, 3 runs (101 atoms): 936 to 1,388 s each on 16 vCPUs (AMD EPYC)."]}